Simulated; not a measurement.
{"formula": "U2N2Se", "space_group": "P-3m1", "property": "orbital make-up of the electronic states", "method": {"name": "r²SCAN, with Löwdin's projections of the states", "program": "our DFT code", "known_error": "In our tests on 61 crystals, our DFT code and VASP agreed within 0.05 eV on a centre and 1 point on a share nine times in ten, but another choice of orbitals often changes a share by 10 to 60% of itself, and typically moves a centre by 0.1 eV, or by 0.3 for an early metal's d and 0.7 for a metal's p."}, "notes": ["Our DFT code projects the states on free atoms' orbitals, made orthogonal by Löwdin's method, and our own script averages over energy, so counts and shares are approximate.", "A shell's centre is the mean energy of the middle 80% of its filled states, over all its element's atoms, and its marks are the means around their 10% and 90% points. Its count includes its share of the bonds, so a formally empty shell has one too.", "What a shell has below the lowest energy that is counted, as in the 2s bands of N, O and F, is left out, so its count can be short.", "Energies are from the Fermi level, and states are counted down to −12 eV. A shell may have gaps between its marks, so its centre is a mean and needn't be a level. Weight in a distant band can pull a mark far out, and the centre too.", "In reality the 5f states of U are much changed by spin–orbit coupling and by correlation, which are left out, so their figures are only a rough guide.", "Densities of states are of both spins, and are converged to about 5%, except beside narrow peaks and in dips. Those at the Fermi level are averaged over about 0.1 eV, so beside a steep edge they take in its tail.", "The rest of the states lies in shells that aren't named, such as most elements' outer s, or in no orbital, as between the atoms. Most metals' empty p shells aren't projected on, so their neighbours' counts and shares take in part of that weight.", "The d shell of U is wide enough to take in part of the neighbours' states, so its weight in the filled states and at the Fermi level can be too high.", "These states are calculated without spin–orbit coupling, which would split Se 4p.", "The remaining notes are on the crystal's structure and ground state.", "A partly filled 5f shell has several states in r²SCAN, and a calculation can end in one that is up to 0.1 eV per atom above the lowest, with another gap and another ranking of the magnetic orders. In our tests, r²SCAN's volumes for metals with moments on uranium ran from 4% too small to 7% too large. In our tests against measurement, r²SCAN bound U₂N₃ too strongly, by 0.12 to 0.15 eV per atom, though it had UN's formation energy right.", "DFT can miss strong correlation in the 5f bands of uranium, so the real states at the Fermi level may be quite different.", "r²SCAN can give a metal moments that are too large, or that the real one lacks, and can choose the wrong order."], "caution": "The crystal's structure or ground state is in some doubt; see the notes after the results.", "values": {"filled_shells": {"U 6d": {"electrons_per_atom": 1.8, "centre_eV": -4.11, "lower_mark_eV": -5.3, "upper_mark_eV": -1.9}, "U 5f": {"electrons_per_atom": 2.8, "centre_eV": -1.26, "lower_mark_eV": -3.8, "upper_mark_eV": -0.2}, "N 2p": {"electrons_per_atom": 3.7, "centre_eV": -3.82, "lower_mark_eV": -5.1, "upper_mark_eV": -2.5}, "Se 4p": {"electrons_per_atom": 4.3, "centre_eV": -3.48, "lower_mark_eV": -5.1, "upper_mark_eV": -2.3}}, "states_at_the_fermi_level_per_eV_per_atom": 0.78, "mean_states_per_eV_per_atom_in_ranges_from_the_fermi_level": {"−1.5 to 0 eV": 0.54, "−0.3 to 0 eV": 0.79, "0 to 0.3 eV": 0.85, "0 to 1.5 eV": 1.45}, "shares_at_the_fermi_level_percent": {"U 5f": 89, "U 6d": 7, "Se 4p": 2, "N 2p": 2, "the rest": 1}, "states_at_the_fermi_level_per_eV_per_atom_of_its_element": {"U 6d": 0.13, "U 5f": 1.72, "N 2p": 0.032, "Se 4p": 0.082}}, "structure": {"cell": {"a": 3.841, "c": 7.009}, "sites": [["U", "2d", "1/3", "2/3", 0.2975], ["N", "2d", "1/3", "2/3", 0.6263], ["Se", "1a", 0, 0, 0]], "relaxed_in": "r²SCAN", "starting_structure": "a calculated one from the Materials Project"}, "ground_state": {"method": "r²SCAN", "program": "our DFT code", "energy_above_hull_meV_per_atom": 0, "magnetic_order": "antiferromagnetic"}, "notes_on_the_results": {"notes": ["Within 1.5 eV of the Fermi level the density of states, per eV and atom and averaged over about 0.1 eV, is highest (2.53) at +1.45 eV. Unaveraged, it is under 0.002, as in a gap or a very light band, from about −1.73 to −0.98 eV.", "The remaining notes are on the crystal's structure and ground state.", "Learned potentials relaxed some other structures of this formula and put them higher, and DFT didn't calculate them, so one may still be lower.", "The ground state's moments on uranium are the spins alone, without the orbital moments that spin–orbit coupling brings. The real moments on uranium, and their order, may be quite different, and in many such metals they vanish."]}, "run_times": {"this_property": ["Our DFT code, r²SCAN single point with density of states (10 atoms, 363 k-points, 2,000-point k-mesh for the density of states, spin-polarised): 22 s on 16 vCPUs (AMD EPYC)."]}}